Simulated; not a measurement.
{"formula": "Rb2Mn(SO4)2·6H2O", "space_group": "P2_1/c", "property": "surface energy and band edges", "of": {"face": "(1 0 -2)", "termination": "H, with H at 0.28 Å and H at 0.56 Å beneath it as cut"}, "method": {"name": "r²SCAN+U (U = 1.7 eV on Mn) on a slab, with HSE06 for the band edges that are marked so", "program": "dft", "known_error": "Magnets with a gap are untested, and on ten faces of other crystals ionisation energies were on average 0.8 eV too low in r²SCAN and 0.4 eV off in HSE06, and up to 1.7 and 1.1 too low. No slab in those tests had a U."}, "notes": ["The slab was started in the crystal's magnetic order, and no other was tried at the face.", "The band edges are the crystal's own, and leave out the face's states in the gap.", "The moments are sizes, for each element's outermost atoms, however deep those lie. Each is within a sphere whose radius is about 0.4 of its atom's shortest bond, so a change in that bond at the face changes the value by that alone.", "The cut isn't flat, but goes round some atoms.", "The cut breaks 7.1 Rb–O (2.98 to 3.14 Å) bonds per nm², besides 7.1 H···O (1.70 to 1.81 Å) hydrogen bonds, for the two new faces together.", "With a U, the d or f electrons at a face may have several states, and no other was sought.", "The slab is bare and stoichiometric. A learned potential (PET-OMat) chose its cut and starting positions, from which r²SCAN+U relaxed it, with its middle held. A reconstruction may have been missed.", "The remaining notes are on the crystal's structure and ground state.", "In our tests on oxides of divalent Mn or Ni, the gap in r²SCAN with a U was mostly too narrow, by up to 1.8 eV.", "r²SCAN+U can choose the wrong magnetic order, or give one to a crystal that really has none."], "caution": "Some of these results are doubtful; see the notes after them.", "structure": {"cell": {"a": 6.265, "b": 12.537, "c": 9.226, "beta": 105.67}, "sites": [["Rb", "4e", 0.3472, 0.1507, 0.6337], ["Mn", "2a", 0, 0, 0], ["H", "4e", 0.0168, 0.6913, 0.6542], ["H", "4e", 0.0781, 0.6024, 0.7788], ["H", "4e", 0.0921, 0.1285, 0.2515], ["H", "4e", 0.3227, 0.0961, 0.2233], ["H", "4e", 0.3316, 0.6478, 0.5242], ["H", "4e", 0.349, 0.5649, 0.4015], ["S", "4e", 0.272, 0.6363, 0.0948], ["O", "4e", 0.0172, 0.1177, 0.823], ["O", "4e", 0.0594, 0.6745, 0.1192], ["O", "4e", 0.1683, 0.1157, 0.1735], ["O", "4e", 0.2298, 0.572, 0.9559], ["O", "4e", 0.3086, 0.572, 0.4966], ["O", "4e", 0.3918, 0.5689, 0.224], ["O", "4e", 0.4148, 0.7291, 0.0852]], "relaxed_in": "r²SCAN+U (U = 1.7 eV on Mn)", "starting_structure": "a measured one from the Crystallography Open Database", "slab": {"atoms": 310, "thickness_A": 20.8, "surface_cell": {"a": 12.54, "b": 13.4, "gamma": 90.0}}}, "values": {"surface_energy_J_per_m2": 0.23, "ionisation_energy_eV": 5.06, "electron_affinity_eV": 0.89, "ionisation_energy_hse06_eV": 5.83, "electron_affinity_hse06_eV": 0.53, "gap_at_face_eV": 4.06, "empty_surface_states_below_conduction_bottom_eV": 0.11, "tensile_surface_stress_averaged_over_directions_N_per_m": 0.4, "outer_atoms_move_out_from_slab_middle_A": {"H": -1.03}, "moment_within_spheres_of_topmost_atoms_μB": {"Mn": 4.26}, "their_moment_within_spheres_in_the_crystal_μB": {"Mn": 4.27}}, "ground_state": {"method": "r²SCAN+U", "program": "dft", "energy_above_hull_meV_per_atom": 0, "magnetic_order": "ferromagnetic", "kind_of_order_is_decided_in_this_method": false}, "notes_on_the_results": {"notes": ["Relaxing moves H atoms by up to 1.7 Å, so the values are of a face that has rearranged, and may no longer end as it was cut.", "The lowest of the face's empty states lies only 1.00 eV under the vacuum level, and so may reach well outside the face.", "The remaining notes are on the crystal's structure and ground state.", "The magnetic order is undecided, since the lowest states are too close to rank with confidence.", "The gap depends on the order: in r²SCAN+U and on the same k-points, another state, with opposed spins and no net moment, has a gap that is 0.07 eV wider."]}, "run_times": {"this_property": ["The learned potential PET-OMat, first guess at the structure, which DFT may not use (62 atoms): 24 s on 4 vCPUs (AMD EPYC).", "The learned potential PET-OMat, screening and relaxations of candidate slabs, 5 runs: from 14 s (at most 96 atoms) to 33 min (at most 200 atoms, 13 faces) on 16 vCPUs (AMD EPYC), summing to 52 min.", "r²SCAN+U relaxation in a fixed cell, 7 runs (spin-polarised, cell with vacuum): from 77 s (62 atoms, 6 k-points, 9 steps) to 11 min (310 atoms, 4 k-points, 7 steps) on 16 vCPUs, summing to 37 min.", "r²SCAN+U single point, 13 runs (spin-polarised): from 24 s (62 atoms, 4 k-points, cell with vacuum) to 6.3 min (310 atoms, 4 k-points, cell with vacuum) on 16 vCPUs (Intel Xeon), summing to 28 min.", "r²SCAN+U single point with band energies, 5 runs (spin-polarised): from 19 s (62 atoms, 12 k-points, bands at 1 k-point) to 18 min (310 atoms, 4 k-points, bands at 12 k-points, cell with vacuum) on 16 vCPUs (Intel Xeon), summing to 34 min.", "HSE06 single point with band energies (62 atoms, 12 k-points, bands at 1 k-point, spin-polarised): 59 s on 32 vCPUs (Intel Xeon).", "HSE06 single point, 3 runs (spin-polarised, cell with vacuum): from 93 s (62 atoms, 4 k-points) to 5.4 min (186 atoms, 1 k-point) on 16 vCPUs (Intel Xeon), summing to 10 min.", "Together these used 44 vCPU-hours.", "These runs were for 4 cuts of its faces together."]}}